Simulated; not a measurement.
{"formula": "Eu2W3O12", "space_group": "C2/c", "property": "the electronic and static permittivities, Born charges and optical vibrations at Γ", "method": {"name": "the dielectric response, starting from the crystal as relaxed in r²SCANh", "program": "our DFT code", "run_in": "PBEsol+U", "as_run": ["Perturbation theory here doesn't take r²SCANh with spin, so the crystal was relaxed again in PBEsol+U, with a U of 8.8 eV on Eu and 6.2 eV on W. Its cell is then the same size, and its gap on the k-mesh is 2.83 eV."], "in_general": "Perturbation theory gives the electronic permittivity and Born charges, without dispersion corrections. Where it can't take the ground state's functional, the crystal is relaxed in another. Harmonic vibrations give the ions' part. Against measurements, r²SCAN's electronic permittivity was typically 5% off (HSE06's 2%), at worst 31% high or 66% low, and the top frequency 3%. Across 120 crystals, r²SCAN's static permittivity was typically 4% off below 20, and 21% above. Our DFT code gives the electrons' response and force constants. A repeat uses VASP. Our own scripts take slopes where VASP gives only forces or Berry phases, impose symmetry and sum rules, find the modes, and apply Gonze and Lee's formulas.", "caveats": ["In our tests on other crystals, without a U, PBEsol's electronic permittivity was typically 10% above measurement, and more at narrow gaps."]}, "notes": ["Our DFT code calculated the response to a field and the vibrations at Γ by perturbation theory in PBEsol+U, for the relaxed crystal, in its magnetic order."], "values": {"electronic_permittivity": 4.18, "static_permittivity": 11.7, "refractive_index": 2.044, "birefringence": 0.045, "lowest_optical_vibration_at_Γ_in_cm⁻¹": 35, "highest_vibration_at_Γ_without_the_longitudinal_shift_in_cm⁻¹": 936, "highest_vibration_at_Γ_with_the_longitudinal_shift_in_cm⁻¹": 955}, "structure": {"cell": {"a": 7.662, "b": 11.397, "c": 11.458, "beta": 109.28}, "sites": [["Eu", "8f", 0.1644, 0.1232, 0.0928], ["W", "4e", 0, 0.8675, 0.25], ["W", "8f", 0.1456, 0.3927, 0.5536], ["O", "8f", 0.0551, 0.2836, 0.4438], ["O", "8f", 0.0575, 0.464, 0.9209], ["O", "8f", 0.1262, 0.2104, 0.8897], ["O", "8f", 0.1376, 0.046, 0.4565], ["O", "8f", 0.1664, 0.0428, 0.7203], ["O", "8f", 0.2252, 0.3191, 0.6983]], "relaxed_in": "r²SCANh", "starting_structure": "a measured one from the Crystallography Open Database"}, "notes_on_the_results": {"notes": ["Perturbation theory here doesn't take r²SCANh with spin, so the crystal was relaxed again in PBEsol+U, with a U of 8.8 eV on Eu and 6.2 eV on W. Its cell is then the same size, and its gap on the k-mesh is 2.83 eV. In our tests on other crystals, without a U, PBEsol's electronic permittivity was typically 10% above measurement, and more at narrow gaps.", "Electronic permittivity ε∞, with the ions held: 4.20 along b, and from 4.08 to 4.26 in the plane of a and c, with a mean of 4.18. Well below the gap and above the vibrations, the mean gives a refractive index of 2.044, and the birefringence is 0.045.", "Born charges in e, as means over directions, with their range over an element's sites: Eu +4.59, W +4.89 to +5.21, O −2.31 to −1.73.", "Static permittivity, with the ions free and the cell held: 10.8 along b, and from 11.6 to 12.6 in the plane of a and c, with a mean of 11.7. Of the 7.49 that the ions add to the mean, 1.41 comes from the vibration at 157 cm⁻¹ (kinetic energy 48% Eu, 34% O and 18% W) and 1.29 from that at 151 cm⁻¹ (57% Eu, 25% O and 17% W). The lowest vibration that adds 0.1 or more is at 90 cm⁻¹ (82% W and 15% O), and adds 0.11. The polar vibrations' mean frequency, weighted by what each adds and taken over inverse squares, is 181 cm⁻¹. That leaves out those under 75 cm⁻¹, which together add only 0.10.", "Optical vibrations at Γ, without the longitudinal shift, run from 35 to 936 cm⁻¹, and number 99. The lowest one's kinetic energy is 53% W, 29% Eu and 18% O, and the highest one's 99% O. With the field that a long polar wave brings, the highest frequency in any direction is 955 cm⁻¹."]}, "run_times": {"this_calculation": ["Our DFT code, PBEsol+U single point, 2 runs (34 atoms, 24 k-points, spin-polarised): 36 to 91 s each on 4 vCPUs (AMD EPYC).", "Our DFT code, PBEsol+U single point (34 atoms, 96 k-points, spin-polarised): 81 s on 16 vCPUs (AMD EPYC).", "Our DFT code, PBEsol+U search for the lowest filling of the orbitals (34 atoms, 9 k-points, spin-polarised, light settings): 3.7 min on 4 vCPUs (AMD EPYC).", "Our DFT code, PBEsol+U relaxation (34 atoms, 24 k-points, spin-polarised, 9 steps): 2.0 min on 16 vCPUs (AMD EPYC).", "Our DFT code, PBEsol+U single point with band energies, 2 runs (34 atoms, 96 k-points, spin-polarised): 45 s (bands at 33 k-points) and 2.7 min (bands at 77 k-points) on 16 vCPUs.", "Our DFT code, PBEsol+U DFPT Γ-point phonons, permittivity and Born charges with their ground state (34 atoms, 45 k-points, 96-point k-mesh for the field's response in a reduced basis, spin-polarised): 2.0 h on 32 vCPUs (Intel Xeon).", "Together these used 68 vCPU-hours."]}}